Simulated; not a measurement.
{"material": "CuZn(110) on Al-ended LiAlO₂(101) (γ-LiAlO₂ structure)", "family": "metal films on oxides and halides", "design": {"metal": "CuZn(110)", "substrate": "LiAlO2(101):Al"}, "interface": "CuZn(110) on Al-ended LiAlO₂(101) (γ-LiAlO₂ structure)", "metal_structure": "caesium chloride", "model": "A clean film on a clean face, at 0 K. It is strained to a common cell with at least six of its atoms to a layer, and never to a smaller one or a multiple of that, even where the two lattices match, so it usually meets the face at many different sites. The work of adhesion is the work to part them, or twice the metal's surface energy if that is less. The contact angle follows from it by the Young–Dupré equation.", "method": "r²SCAN+rVV10 with PAW at 450 eV, in the DFT code. The learned potential PET-MAD searched for the face's reconstruction and the film's placing, and DFT relaxed the lowest that it found, with the ceramic's lower half held and the film's outer layers rigid. There is no dipole correction. Each material's crystal and surface energy, and an insulator's band edges, were calculated once beforehand, and aren't among this design's timed runs.", "check_against_measurements": {"summary": "The work of adhesion was compared with published wetting, mostly read at second hand (Harding 1970, Ogino 1973, Li 1992, Gladkikh 2015, and others). Nearly all is of liquid drops, whose works were divided by 0.78, the median ratio of the liquids' measured tensions to the calculated surface energies. On 46 pairs, changes were 0.73 J/m² off, against 0.84 for predicting none, but changes of substrate alone were no better than predicting none, and Fe, Co and Ni on silica came out about 1 J/m² too low. So the least change is supported only for a change of metal. A single contact angle, fitted to all pairs, does better, at 0.60. Pairs that reacted in the laboratory were left out, though some are allowed here, such as Ti on MgO. The angle was not scored, and the height and the barrier are unchecked. Three pairs that were found later, on Y₂O₃ and BaTiO₃, were missed by 0.4 to 0.6 J/m², and leave those figures nearly as they are. Only 16 of the listed crystals were compared, so the rest are unchecked, as are films of Sb, Bi and compounds.", "properties": {"work of adhesion": {"bar": "missed, with an error in a change of 0.73 J/m² where at most 0.45 was allowed, and 73% of signs right where 80% were needed", "least_change_taken_as_resolved": "0.8 J/m²"}}, "failed": {"a work of adhesion's change between two substrates": "an error in a change of 0.68 J/m², against a bar of 0.45 and 0.60 for predicting no change"}}, "warnings": ["This face's ending names its highest atoms, or an ionic crystal's highest cation, which needn't make up its whole outer plane.", "The film is perfectly ordered, and none of its elements is let gather at a face. Its contact angle is only formal."], "work_of_adhesion_J_per_m2": 1.2, "work_to_part_J_per_m2": 1.2, "work_to_part_before_sides_relax_J_per_m2": 2.07, "work_to_part_by_PET_MAD_J_per_m2": 1.04, "given_back_as_sides_relax_J_per_m2": {"film": 0.16, "ceramic": 0.71}, "contact_angle_degrees": 105, "metal_surface_energy_J_per_m2": 1.61, "ceramic_surface_energy_mean_of_both_faces_J_per_m2": 1.73, "first_layer_above_highest_ceramic_atom_angstrom": 1.69, "first_layer_to_nearest_ceramic_atom": {"Cu–O": {"least_angstrom": 2.22, "mean_angstrom": 3.04, "film_atoms": 7, "film_atoms_near_the_least": 1, "near_means_within_angstrom": 0.35}, "Cu–Al": {"least_angstrom": 2.42, "mean_angstrom": 2.8, "film_atoms": 7, "film_atoms_near_the_least": 4, "near_means_within_angstrom": 0.35}, "Cu–Li": {"least_angstrom": 4.35, "mean_angstrom": 4.72, "film_atoms": 7, "film_atoms_near_the_least": 2, "near_means_within_angstrom": 0.35}, "Zn–O": {"least_angstrom": 2.02, "mean_angstrom": 2.25, "film_atoms": 7, "film_atoms_near_the_least": 6, "near_means_within_angstrom": 0.35}, "Zn–Al": {"least_angstrom": 2.7, "mean_angstrom": 2.94, "film_atoms": 7, "film_atoms_near_the_least": 6, "near_means_within_angstrom": 0.35}, "Zn–Li": {"least_angstrom": 3.66, "mean_angstrom": 4.32, "film_atoms": 7, "film_atoms_near_the_least": 2, "near_means_within_angstrom": 0.35}}, "in_the_top_angstrom_of_a_cell_of_the_bare_face": "3 O and 1 Al", "area_angstrom2": 83.1, "film_principal_strains": [0.0557, -0.0584], "angle_as_laid_between_film_shortest_in_plane_bond_and_face_shortest_repeat_degrees": 0.0, "k_mesh": [5, 2, 1], "electron_barrier_with_HSE06_edges_eV": 3.15, "ceramic_HSE06_gap_on_its_mesh_eV": 6.59, "barrier_range_over_the_middle_atoms_eV": 0.68, "barrier_definition": "The bulk's HSE06 conduction edge, lined up on the electrostatic potential at the slab's middle atoms, less the slab's r²SCAN+rVV10 Fermi level. The range is the span of those atoms' line-ups. That span is between single sites of a thin, relaxed slab, and isn't the mean's error. In 173 test designs the innermost atoms alone moved the mean by at most about 0.25 eV.", "bulk_HSE06_and_r2SCAN_edges_seconds_on_16_CPUs": 29, "crystals": ["LiAlO₂ is indexed in P41212, with a = 5.143 Å, c = 6.233 Å, as DFT relaxed it. It started from the Crystallography Open Database's entry 4002659, which PET-MAD relaxed first.", "CuZn is indexed in Pm-3m, with a = 2.906 Å, as DFT relaxed it. It started from the Crystallography Open Database's entry 9008814, which PET-MAD relaxed first."], "structure_relaxed_by_PET_MAD": {"cell_angstrom": [[0.0, -5.143, 0.0], [16.161, 0.0, 0.0], [0.0, 0.0, 30.746]], "elements": ["O", "O", "Al", "Al", "O", "O", "O", "O", "Al", "Al", "Al", "Al", "O", "O", "O", "O", "Al", "Al", "O", "O", "Li", "Li", "O", "O", "Li", "Li", "Li", "Li", "O", "O", "Li", "Li", "O", "O", "Al", "Al", "O", "O", "O", "O", "Al", "Al", "Al", "Al", "O", "O", "O", "O", "Al", "Al", "O", "O", "Li", "Li", "O", "O", "Li", "Li", "Li", "Li", "O", "O", "Li", "Li", "O", "O", "Al", "Al", "O", "O", "O", "O", "Al", "Al", "Al", "Al", "O", "O", "O", "O", "Al", "Al", "O", "O", "Li", "Li", "O", "O", "Li", "Li", "Li", "Li", "O", "O", "Li", "Li", "Zn", "Zn", "Zn", "Zn", "Zn", "Zn", "Zn", "Cu", "Cu", "Cu", "Cu", "Cu", "Cu", "Cu", "Zn", "Zn", "Zn", "Zn", "Zn", "Zn", "Zn", "Cu", "Cu", "Cu", "Cu", "Cu", "Cu", "Cu", "Zn", "Zn", "Zn", "Zn", "Zn", "Zn", "Zn", "Cu", "Cu", "Cu", "Cu", "Cu", "Cu", "Cu", "Zn", "Zn", "Zn", "Zn", "Zn", "Zn", "Zn", "Cu", "Cu", "Cu", "Cu", "Cu", "Cu", "Cu"], "positions_angstrom": [[11.265, -1.455, 17.188], [3.077, -1.504, 17.228], [9.635, -0.856, 16.902], [1.421, -0.943, 16.943], [9.68, -4.256, 16.733], [1.423, -4.341, 16.765], [13.9, -0.828, 16.42], [5.702, -0.895, 16.481], [14.061, -4.205, 16.406], [5.926, -4.273, 16.486], [12.44, -1.683, 15.893], [4.264, -1.745, 15.917], [12.708, -3.382, 15.745], [4.573, -3.442, 15.796], [8.845, -1.684, 15.601], [0.757, -1.73, 15.552], [8.846, -3.443, 15.421], [0.763, -3.485, 15.38], [15.303, -4.066, 15.162], [7.221, -4.08, 15.295], [15.267, -0.946, 14.939], [7.155, -0.972, 15.016], [11.785, -1.047, 14.405], [3.69, -1.087, 14.408], [11.602, -4.188, 14.441], [3.532, -4.226, 14.428], [10.018, -1.621, 13.899], [1.926, -1.637, 13.897], [9.796, -3.635, 13.949], [1.756, -3.671, 13.943], [14.414, -3.509, 13.497], [6.34, -3.525, 13.533], [14.424, -1.481, 13.273], [6.351, -1.48, 13.299], [12.802, -0.882, 12.971], [4.723, -0.897, 12.985], [12.8, -4.279, 12.773], [4.716, -4.29, 12.782], [9.038, -0.854, 12.438], [0.959, -0.861, 12.433], [9.239, -4.241, 12.396], [1.163, -4.25, 12.394], [15.631, -1.677, 11.994], [7.547, -1.673, 12.002], [15.836, -3.429, 11.972], [7.744, -3.427, 11.977], [12.08, -1.714, 11.607], [4.008, -1.717, 11.611], [12.084, -3.472, 11.402], [4.003, -3.472, 11.402], [10.462, -4.076, 11.124], [2.381, -4.076, 11.124], [10.429, -0.959, 10.96], [2.348, -0.959, 10.96], [15.07, -1.081, 10.438], [6.989, -1.081, 10.438], [14.923, -4.16, 10.406], [6.842, -4.16, 10.406], [13.261, -1.602, 9.969], [5.18, -1.602, 9.969], [13.114, -3.651, 9.987], [5.033, -3.651, 9.987], [9.677, -3.51, 9.478], [1.597, -3.51, 9.478], [9.645, -1.52, 9.306], [1.565, -1.52, 9.306], [16.112, -0.891, 9.026], [8.032, -0.891, 9.026], [16.133, -4.273, 8.824], [8.052, -4.273, 8.824], [12.321, -0.852, 8.418], [4.24, -0.852, 8.418], [12.592, -4.228, 8.41], [4.511, -4.228, 8.41], [10.822, -1.69, 7.976], [2.741, -1.69, 7.976], [11.09, -3.438, 7.983], [3.009, -3.438, 7.983], [15.41, -1.665, 7.586], [7.33, -1.665, 7.586], [15.48, -3.447, 7.369], [7.399, -3.447, 7.369], [13.856, -4.098, 7.212], [5.776, -4.098, 7.212], [13.758, -0.898, 7.146], [5.678, -0.898, 7.146], [10.137, -1.148, 6.477], [2.056, -1.148, 6.477], [10.128, -4.483, 6.793], [2.047, -4.483, 6.793], [9.584, -2.562, 5.5], [1.503, -2.562, 5.5], [8.494, -3.87, 6.081], [0.414, -3.87, 6.081], [8.352, -0.589, 6.254], [0.271, -0.589, 6.254], [9.986, -3.733, 18.726], [7.69, -5.076, 18.893], [12.21, -7.331, 18.845], [16.812, -4.22, 18.715], [14.579, -5.945, 18.502], [19.24, -2.87, 18.775], [21.714, -6.48, 18.632], [9.834, -6.324, 19.307], [7.729, -2.528, 19.004], [12.359, -4.689, 19.128], [16.754, -6.848, 19.164], [14.494, -3.361, 18.936], [19.395, -5.369, 19.082], [21.643, -3.873, 19.019], [11.057, -5.31, 21.142], [8.605, -6.744, 21.239], [13.344, -3.788, 21.17], [17.983, -5.986, 21.112], [15.59, -2.407, 21.148], [20.257, -4.451, 21.118], [22.573, -3.046, 21.14], [8.728, -4.175, 21.01], [22.518, -5.615, 21.007], [10.977, -2.753, 20.974], [15.641, -4.977, 20.913], [13.4, -6.37, 20.828], [17.918, -3.421, 20.873], [20.319, -7.057, 20.878], [9.624, -3.078, 23.191], [7.315, -4.548, 23.191], [11.932, -6.752, 23.191], [16.55, -3.813, 23.191], [14.241, -5.282, 23.191], [18.859, -2.344, 23.191], [21.167, -6.017, 23.191], [9.624, -5.65, 23.191], [7.315, -1.976, 23.191], [11.932, -4.18, 23.191], [16.55, -6.384, 23.191], [14.241, -2.711, 23.191], [18.859, -4.915, 23.191], [21.167, -3.446, 23.191], [10.778, -4.915, 25.246], [8.469, -6.384, 25.246], [13.087, -3.446, 25.246], [17.704, -5.65, 25.246], [15.396, -1.976, 25.246], [20.013, -4.18, 25.246], [22.322, -2.711, 25.246], [8.469, -3.813, 25.246], [22.322, -5.282, 25.246], [10.778, -2.344, 25.246], [15.395, -4.548, 25.246], [13.087, -6.017, 25.246], [17.704, -3.078, 25.246], [20.013, -6.752, 25.246]]}, "structure_relaxed_by_DFT": {"cell_angstrom": [[0.0, -5.143, 0.0], [16.161, 0.0, 0.0], [0.0, 0.0, 30.746]], "elements": ["O", "O", "Al", "Al", "O", "O", "O", "O", "Al", "Al", "Al", "Al", "O", "O", "O", "O", "Al", "Al", "O", "O", "Li", "Li", "O", "O", "Li", "Li", "Li", "Li", "O", "O", "Li", "Li", "O", "O", "Al", "Al", "O", "O", "O", "O", "Al", "Al", "Al", "Al", "O", "O", "O", "O", "Al", "Al", "O", "O", "Li", "Li", "O", "O", "Li", "Li", "Li", "Li", "O", "O", "Li", "Li", "O", "O", "Al", "Al", "O", "O", "O", "O", "Al", "Al", "Al", "Al", "O", "O", "O", "O", "Al", "Al", "O", "O", "Li", "Li", "O", "O", "Li", "Li", "Li", "Li", "O", "O", "Li", "Li", "Zn", "Zn", "Zn", "Zn", "Zn", "Zn", "Zn", "Cu", "Cu", "Cu", "Cu", "Cu", "Cu", "Cu", "Zn", "Zn", "Zn", "Zn", "Zn", "Zn", "Zn", "Cu", "Cu", "Cu", "Cu", "Cu", "Cu", "Cu", "Zn", "Zn", "Zn", "Zn", "Zn", "Zn", "Zn", "Cu", "Cu", "Cu", "Cu", "Cu", "Cu", "Cu", "Zn", "Zn", "Zn", "Zn", "Zn", "Zn", "Zn", "Cu", "Cu", "Cu", "Cu", "Cu", "Cu", "Cu"], "positions_angstrom": [[11.329, -1.423, 17.163], [3.071, -1.535, 17.211], [9.686, -0.853, 16.9], [1.417, -0.976, 16.938], [9.712, -4.252, 16.734], [1.411, -4.377, 16.756], [13.944, -0.827, 16.411], [5.701, -0.906, 16.5], [14.085, -4.2, 16.398], [5.925, -4.282, 16.495], [12.486, -1.678, 15.87], [4.273, -1.754, 15.912], [12.738, -3.378, 15.718], [4.592, -3.447, 15.77], [8.874, -1.686, 15.612], [0.767, -1.753, 15.54], [8.863, -3.444, 15.425], [0.775, -3.503, 15.37], [15.317, -4.077, 15.139], [7.238, -4.092, 15.315], [15.289, -0.94, 14.919], [7.177, -0.967, 15.02], [11.8, -1.036, 14.401], [3.697, -1.082, 14.412], [11.619, -4.18, 14.429], [3.544, -4.228, 14.416], [10.029, -1.62, 13.898], [1.936, -1.645, 13.891], [9.805, -3.633, 13.946], [1.773, -3.678, 13.936], [14.417, -3.505, 13.496], [6.339, -3.524, 13.545], [14.428, -1.483, 13.269], [6.356, -1.481, 13.307], [12.81, -0.878, 12.961], [4.728, -0.896, 12.985], [12.804, -4.275, 12.773], [4.72, -4.289, 12.783], [9.039, -0.853, 12.442], [0.964, -0.866, 12.433], [9.24, -4.24, 12.395], [1.165, -4.255, 12.391], [15.635, -1.68, 11.989], [7.548, -1.672, 12.003], [15.838, -3.432, 11.973], [7.743, -3.427, 11.984], [12.081, -1.713, 11.606], [4.01, -1.716, 11.614], [12.084, -3.472, 11.402], [4.003, -3.472, 11.402], [10.462, -4.076, 11.124], [2.381, -4.076, 11.124], [10.429, -0.959, 10.96], [2.348, -0.959, 10.96], [15.07, -1.081, 10.438], [6.989, -1.081, 10.438], [14.923, -4.16, 10.406], [6.842, -4.16, 10.406], [13.261, -1.602, 9.969], [5.18, -1.602, 9.969], [13.114, -3.651, 9.987], [5.033, -3.651, 9.987], [9.677, -3.51, 9.478], [1.597, -3.51, 9.478], [9.645, -1.52, 9.306], [1.565, -1.52, 9.306], [16.112, -0.891, 9.026], [8.032, -0.891, 9.026], [16.133, -4.273, 8.824], [8.052, -4.273, 8.824], [12.321, -0.852, 8.418], [4.24, -0.852, 8.418], [12.592, -4.228, 8.41], [4.511, -4.228, 8.41], [10.822, -1.69, 7.976], [2.741, -1.69, 7.976], [11.09, -3.438, 7.983], [3.009, -3.438, 7.983], [15.41, -1.665, 7.586], [7.33, -1.665, 7.586], [15.48, -3.447, 7.369], [7.399, -3.447, 7.369], [13.856, -4.098, 7.212], [5.776, -4.098, 7.212], [13.758, -0.898, 7.146], [5.678, -0.898, 7.146], [10.137, -1.148, 6.477], [2.056, -1.148, 6.477], [10.128, -4.483, 6.793], [2.047, -4.483, 6.793], [9.584, -2.562, 5.5], [1.503, -2.562, 5.5], [8.494, -3.87, 6.081], [0.414, -3.87, 6.081], [8.352, -0.589, 6.254], [0.271, -0.589, 6.254], [9.968, -3.713, 18.72], [7.689, -5.078, 18.9], [12.189, -7.331, 18.819], [16.834, -4.218, 18.709], [14.568, -5.951, 18.506], [19.274, -2.902, 18.778], [21.718, -6.496, 18.646], [9.799, -6.302, 19.302], [7.722, -2.534, 19.039], [12.346, -4.694, 19.09], [16.769, -6.852, 19.149], [14.492, -3.367, 18.903], [19.386, -5.425, 19.037], [21.644, -3.901, 19.003], [11.082, -5.34, 21.1], [8.628, -6.804, 21.229], [13.352, -3.817, 21.13], [17.994, -6.0, 21.067], [15.591, -2.441, 21.096], [20.275, -4.5, 21.06], [22.581, -3.102, 21.115], [8.766, -4.23, 20.996], [22.542, -5.68, 20.976], [10.998, -2.778, 20.943], [15.647, -5.015, 20.877], [13.402, -6.4, 20.798], [17.932, -3.441, 20.884], [20.316, -7.094, 20.893], [9.602, -3.046, 23.144], [7.294, -4.515, 23.144], [11.911, -6.719, 23.144], [16.529, -3.78, 23.144], [14.22, -5.25, 23.144], [18.837, -2.311, 23.144], [21.146, -5.984, 23.144], [9.602, -5.617, 23.144], [7.294, -1.944, 23.144], [11.911, -4.148, 23.144], [16.529, -6.352, 23.144], [14.22, -2.678, 23.144], [18.837, -4.882, 23.144], [21.146, -3.413, 23.144], [10.757, -4.882, 25.199], [8.448, -6.352, 25.199], [13.066, -3.413, 25.199], [17.683, -5.617, 25.199], [15.374, -1.943, 25.199], [19.992, -4.147, 25.199], [22.301, -2.678, 25.199], [8.448, -3.78, 25.199], [22.3, -5.25, 25.199], [10.757, -2.311, 25.199], [15.374, -4.515, 25.199], [13.066, -5.984, 25.199], [17.683, -3.046, 25.199], [19.992, -6.719, 25.199]]}, "run_times": ["search of a film's placings with PET-MAD (152 atoms): 247 s on 16 vCPUs (AMD EPYC).", "r²SCAN+rVV10 relaxation of a slab, 5 runs (56 to 152 atoms): 114 to 517 s each on 16 vCPUs (AMD EPYC, Intel Xeon).", "r²SCAN+rVV10 levels of a slab (152 atoms): 115 s on 16 vCPUs (AMD EPYC)."]}